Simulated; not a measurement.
{"formula": "InPaI6", "space_group": "C2/m", "property": "refractive index and optical absorption", "method": {"name": "r²SCAN+rVV10 by independent particles, moved to HSE06's gap, without excitons, local fields, phonons or spin–orbit coupling", "program": "dft", "known_error": "In our tests on 54 crystals with direct gaps over 1.2 eV, it missed the refractive index measured below the gap by 3% on average, while Abbe numbers were about a quarter too high, and absorption near the edge was often only half the measured."}, "notes": ["Local fields would lower the index and the absorption most for light polarised perpendicular to its layers. In our tests on four layered semiconductors, that index less the one within the layers was 0.2 to 0.6 too high, so a large birefringence may be half the real one, and a small one many times too small or of the wrong sign. If p, d or f levels of Pa and I form a band edge, spin–orbit coupling mixes them, which can brighten a weak or forbidden transition, though not one that parity forbids, and can shrink the spread between polarisations. r²SCAN+rVV10 misplaces the f levels of Pa, so the transitions from or to them are unreliable.", "The onsets share the error of HSE06's gap. In our three tests on gaps that end in an empty f level, HSE06 without spin–orbit coupling lay 0 to 1.1 eV above the measured optical gap.", "Coordinates of k are in the reciprocal axes of the conventional cell.", "The remaining notes are on the crystal's structure and ground state.", "Few compounds of Pa have been made, so a missing competing phase is likelier than usual.", "Where empty 5f levels set the gap, that in r²SCAN+rVV10 can be far narrower than a hybrid functional's, and we haven't tested it against measurement.", "With spin–orbit coupling a gap in r²SCAN+rVV10 is usually too narrow, so it needn't be nearer the real one than the gap without."], "caution": "Some of these results are doubtful; see the notes after them.", "values": {"refractive_index_at_long_wavelengths": 2.31, "electronic_permittivity": 5.35, "refractive_index_at_589_nm": 2.81, "refractive_index_at_589_nm_by_polarisation": {"along b": 2.39, "at 12° from c": 2.88, "at 28° from a": 3.12}, "birefringence_at_long_wavelengths": 0.228, "birefringence_at_589_nm": 0.727, "abbe_number": null, "onset_of_direct_absorption_at_1_per_μm_eV": 2.1, "onset_above_band_gap_eV": 0.42, "onset_of_direct_absorption_at_10_per_μm_eV": 2.29, "direct_absorption_at_589_nm_per_μm": 1.1, "efficiency_of_an_ideal_solar_cell_0.5_μm_thick_by_direct_absorption_percent": 16.6}, "structure": {"cell": {"a": 7.939, "b": 12.377, "c": 7.67, "beta": 106.4}, "sites": [["In", "2a", 0, 0, 0], ["Pa", "2d", 0, 0.5, 0.5], ["I", "4i", 0.2432, 0, 0.7099], ["I", "8j", 0.2063, 0.3325, 0.7418]], "relaxed_in": "r²SCAN+rVV10", "starting_structure": "a calculated one from the Alexandria database"}, "ground_state": {"method": "r²SCAN+rVV10", "program": "dft", "energy_above_hull_meV_per_atom": 22, "magnetic_order": "none"}, "notes_on_the_results": {"notes": ["Every transition is moved up by 0.86 eV, which makes the least direct gap 1.80 eV, as in HSE06. The band gap in HSE06 is 1.68 eV, and without phonons nothing is absorbed between the two.", "The transition across r²SCAN+rVV10's least direct gap, at a point near k = (0, 0.33, 0.5), is forbidden or nearly so: its Kane energy 2|p|²/m is under 0.01 eV. The first transition at that point whose mean Kane energy is 1 eV or more lies 1.86 eV higher.", "Some polarisation reaches 1 per μm at 2.07 eV, and at 2.24 eV all of them do, a spread of 0.17 eV. The first polarisation lies at 47° from a and the last along b, 90° apart.", "Up to 9 eV, the mean ε₂, smoothed by 0.1 eV, has peaks of 3.6 at 3.1 eV, 3.9 at 3.8 eV and 8.8 at 5.4 eV.", "Light of 589 nm lies above the direct gap, so the index there is the real part of a complex one, which we haven't tested and which can change fast with the wavelength. The mean index doesn't rise from 656 nm to 486, where it is 2.59 and 2.51, so it has no Abbe number.", "Sunlight (AM1.5G) offers 23.0 mA/cm² above the band gap of 1.68 eV, of which a film 500 nm thick on a mirror, with no reflection at its front, absorbs 13.1 by direct transitions. With only the radiative loss of a perfect absorber with that gap, a film's efficiency would be 16.6%.", "Spin–orbit coupling, which is left out, narrows the least direct gap by 0.17 eV, and may move the onsets by as much. The absorption at 589 nm could then be much stronger."]}, "run_times": {"this_property": ["HSE06 single point with band energies (8 atoms, 45 k-points, bands at 9 k-points): 3.2 min on 16 vCPUs (AMD EPYC).", "r²SCAN+rVV10 single point with independent-particle optics (8 atoms, 96 k-points, 24-point k-mesh for the optics, 136 bands, k·p interpolation between the k-points): 1.9 min on 4 vCPUs (Intel Xeon).", "r²SCAN+rVV10 single point with independent-particle optics (8 atoms, 96 k-points, 1 k-point for the optics, 28 empty bands): 92 s on 4 vCPUs (Intel Xeon).", "Together these used 65 vCPU-minutes."]}}